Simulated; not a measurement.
{"material": "amorphous Y₂Zr₂O₇ on monolayer WSe₂", "family": "amorphous insulators on monolayer channels", "design": {"channel": "WSe2", "host": "Zr", "guest": "Y", "share": 0.5, "nitrogen": 0}, "what": "one cell of amorphous Y₂Zr₂O₇", "formula": "Y18Zr18O63", "method": "Quenched from the melt with the learned potential PET-MAD, which also gave the vibrations, and relaxed with its cell in r²SCAN (our DFT code). The gap with vibrations is from one snapshot, so its difference from the gap at rest is noisy. A gap is at Γ. It passes over one filled level for every 20 anions, and up to as many empty ones that are spread over fewer than ten atoms. The optical permittivity is from r²SCAN in VASP.", "check_against_measurements": {"summary": "This method failed its check, against 20 barriers for holes by photoemission on MoS₂ and WS₂ of one or more layers. A change of insulator was 1.31 eV off (root mean square), where 0.5 was allowed and predicting no change gives 1.28. The values were 1.0 eV off, and the worst, one each of TiO₂ and ZnO, 2.5 eV. Three changes of channel on silica were 0.95 eV off, against 0.57. Six conduction edges by internal photoemission were from 0.4 eV too low to 1.4 eV too high. These figures are from before hydrogen was tethered to the anions in the melt. The channel's gap, which the barrier for electrons subtracts, is unchecked, as are the density, the permittivity and the bonds.", "properties": {}}, "caveats": ["By our own rule, a cell is partly crystallised if its cations' strongest Bragg peak is over half a perfect crystal's. Glassy ones have 0.15 to 0.4 of it, and some lie between.", "The hybrid's gaps of these glasses can miss those of real films by about 2 eV either way. Silica's is 9.9 eV against a measured 8.9 (Afanas'ev and Stesmans, 2000)."], "quench_ps": 14.1, "partly_crystallised": false, "density_g_cm3": 5.109, "optical_permittivity_zz": 4.058, "gap_ev": {"r2scan": 4.194, "hse06": 5.228, "dielectric_dependent_pbe0": 5.953, "dielectric_dependent_pbe0_with_vibrations": 5.486}, "cations": {"Y": {"anions_around": 6.667, "median_bond_angstrom": 2.301}, "Zr": {"anions_around": 6.111, "median_bond_angstrom": 2.106}}, "largest_force_left_ev_angstrom": 0.038, "structure_from_learned_potential": {"lattice_angstrom": [[11.145, 0.0, 0.0], [0.0, 11.145, 0.0], [0.0, 0.0, 11.145]], "sites_fractional": [["Zr", 0.4902, 0.3136, 0.4431], ["Zr", 0.5157, 0.1816, 0.7063], ["O", 0.8901, 0.3254, 0.6027], ["Y", 0.2092, 0.3367, 0.2423], ["Y", 0.463, 0.704, 0.8559], ["O", 0.3443, 0.5499, 0.9215], ["Zr", 0.4475, 0.5421, 0.2515], ["Y", 0.7566, 0.0899, 0.2498], ["O", 0.2349, 0.1499, 0.1828], ["O", 0.2057, 0.8929, 0.2511], ["Zr", 0.7263, 0.9896, 0.757], ["O", 0.395, 0.0411, 0.0214], ["O", 0.2821, 0.5156, 0.1846], ["Y", 0.746, 0.2427, 0.9508], ["O", 0.4056, 0.7221, 0.2252], ["O", 0.0282, 0.5373, 0.1389], ["O", 0.8192, 0.7087, 0.0419], ["Zr", 0.9631, 0.3742, 0.1045], ["O", 0.9613, 0.7575, 0.6264], ["O", 0.1264, 0.1978, 0.4399], ["Y", 0.335, 0.942, 0.7155], ["Zr", 0.5663, 0.979, 0.9932], ["O", 0.9519, 0.8449, 0.8735], ["O", 0.697, 0.9324, 0.126], ["O", 0.5486, 0.0331, 0.8169], ["O", 0.3922, 0.2833, 0.0266], ["O", 0.4264, 0.1434, 0.5385], ["O", 0.4888, 0.5722, 0.6996], ["Y", 0.2266, 0.229, 0.6109], ["O", 0.3372, 0.1383, 0.7609], ["Zr", 0.996, 0.3291, 0.4456], ["O", 0.0868, 0.5515, 0.8665], ["Y", 0.2919, 0.8735, 0.0693], ["O", 0.0979, 0.1997, 0.7841], ["Y", 0.0191, 0.6179, 0.3134], ["Zr", 0.78, 0.1906, 0.5737], ["Zr", 0.5287, 0.0109, 0.443], ["Zr", 0.8529, 0.8901, 0.0295], ["O", 0.787, 0.4188, 0.1142], ["Y", 0.5854, 0.8169, 0.2362], ["O", 0.4456, 0.9728, 0.278], ["O", 0.2078, 0.6966, 0.6585], ["Zr", 0.1852, 0.5462, 0.0233], ["Zr", 0.7358, 0.5595, 0.3813], ["Y", 0.4396, 0.159, 0.1829], ["Zr", 0.017, 0.0412, 0.8184], ["O", 0.4828, 0.34, 0.7762], ["O", 0.291, 0.9093, 0.5156], ["O", 0.6369, 0.0573, 0.5944], ["O", 0.1635, 0.7075, 0.418], ["O", 0.1468, 0.3535, 0.0427], ["O", 0.6239, 0.3062, 0.5744], ["O", 0.0069, 0.2709, 0.2438], ["O", 0.1301, 0.9381, 0.7106], ["O", 0.8369, 0.5196, 0.7607], ["O", 0.5741, 0.4622, 0.3743], ["Zr", 0.5171, 0.6875, 0.5671], ["Y", 0.9928, 0.4013, 0.7717], ["O", 0.127, 0.0143, 0.9575], ["O", 0.4793, 0.8131, 0.6887], ["Zr", 0.3182, 0.8073, 0.3638], ["O", 0.167, 0.723, 0.0313], ["O", 0.6819, 0.6062, 0.5483], ["O", 0.4947, 0.8201, 0.035], ["O", 0.7323, 0.8359, 0.6636], ["O", 0.7052, 0.8782, 0.9014], ["O", 0.7032, 0.2024, 0.7652], ["O", 0.8843, 0.4655, 0.3695], ["O", 0.3483, 0.3705, 0.5358], ["O", 0.6279, 0.1443, 0.0829], ["O", 0.6494, 0.6307, 0.2313], ["O", 0.6472, 0.6314, 0.8807], ["O", 0.5756, 0.1659, 0.3471], ["O", 0.8753, 0.0515, 0.6608], ["O", 0.0119, 0.9278, 0.4394], ["O", 0.8476, 0.056, 0.9097], ["O", 0.4029, 0.335, 0.2824], ["Y", 0.8358, 0.8573, 0.4958], ["Y", 0.2352, 0.177, 0.9611], ["O", 0.3917, 0.6233, 0.4431], ["O", 0.1194, 0.4591, 0.3837], ["O", 0.6974, 0.9529, 0.3729], ["O", 0.6483, 0.4091, 0.9223], ["Y", 0.6546, 0.46, 0.7195], ["O", 0.9256, 0.3091, 0.9402], ["Y", 0.8178, 0.711, 0.7923], ["Y", 0.0836, 0.0503, 0.2874], ["Zr", 0.1108, 0.8284, 0.5579], ["Y", 0.1256, 0.7476, 0.8333], ["O", 0.5237, 0.512, 0.0895], ["O", 0.1121, 0.3908, 0.6091], ["O", 0.8521, 0.1846, 0.4098], ["O", 0.514, 0.8225, 0.4337], ["Y", 0.2328, 0.539, 0.5399], ["O", 0.306, 0.83, 0.8687], ["O", 0.8459, 0.7062, 0.3678], ["Zr", 0.4624, 0.4136, 0.9414], ["Zr", 0.6997, 0.5638, 0.046], ["O", 0.9214, 0.9991, 0.1705]]}, "structure_after_r2scan": {"lattice_angstrom": [[11.267, 0.019, -0.069], [0.019, 11.148, -0.264], [-0.069, -0.264, 11.006]], "sites_fractional": [["Zr", 0.4934, 0.3189, 0.443], ["Zr", 0.5154, 0.1801, 0.7028], ["O", 0.8974, 0.3177, 0.607], ["Y", 0.2126, 0.3394, 0.2456], ["Y", 0.4554, 0.6945, 0.8551], ["O", 0.3392, 0.5408, 0.9187], ["Zr", 0.4516, 0.5455, 0.2557], ["Y", 0.7559, 0.0915, 0.2453], ["O", 0.2388, 0.1505, 0.1811], ["O", 0.2133, 0.8949, 0.2609], ["Zr", 0.7216, 0.9897, 0.7512], ["O", 0.3961, 0.0348, 0.0143], ["O", 0.2859, 0.516, 0.1889], ["Y", 0.746, 0.2436, 0.952], ["O", 0.4072, 0.7258, 0.2247], ["O", 0.0316, 0.5395, 0.1452], ["O", 0.8072, 0.7112, 0.0528], ["Zr", 0.9662, 0.3752, 0.1053], ["O", 0.9541, 0.757, 0.6131], ["O", 0.1264, 0.1953, 0.4383], ["Y", 0.3322, 0.9392, 0.728], ["Zr", 0.5677, 0.9752, 0.9879], ["O", 0.9438, 0.8331, 0.8705], ["O", 0.6954, 0.9352, 0.1211], ["O", 0.5491, 0.0364, 0.8139], ["O", 0.3914, 0.2802, 0.0234], ["O", 0.4275, 0.1486, 0.5312], ["O", 0.4819, 0.5738, 0.6836], ["Y", 0.2305, 0.2297, 0.6087], ["O", 0.3391, 0.1382, 0.7577], ["Zr", 0.9986, 0.328, 0.4483], ["O", 0.086, 0.5531, 0.8731], ["Y", 0.3101, 0.868, 0.0849], ["O", 0.099, 0.1977, 0.7821], ["Y", 0.0155, 0.6158, 0.3255], ["Zr", 0.7803, 0.1914, 0.573], ["Zr", 0.53, 0.0172, 0.4335], ["Zr", 0.8487, 0.8848, 0.0255], ["O", 0.7914, 0.425, 0.1134], ["Y", 0.5902, 0.8158, 0.2306], ["O", 0.4543, 0.9751, 0.263], ["O", 0.2012, 0.6974, 0.6664], ["Zr", 0.1859, 0.5475, 0.0293], ["Zr", 0.7379, 0.5603, 0.3878], ["Y", 0.4426, 0.1608, 0.1772], ["Zr", 0.0106, 0.047, 0.8179], ["O", 0.4817, 0.3433, 0.7696], ["O", 0.2868, 0.9066, 0.5274], ["O", 0.6338, 0.0596, 0.5892], ["O", 0.167, 0.7041, 0.4217], ["O", 0.1473, 0.3532, 0.0445], ["O", 0.6287, 0.3076, 0.5728], ["O", 0.008, 0.2736, 0.2434], ["O", 0.1263, 0.9344, 0.7205], ["O", 0.8371, 0.5153, 0.7651], ["O", 0.5749, 0.4682, 0.3826], ["Zr", 0.5283, 0.6976, 0.5693], ["Y", 0.9948, 0.4001, 0.7756], ["O", 0.1114, 0.0226, 0.9604], ["O", 0.478, 0.8123, 0.7003], ["Zr", 0.3175, 0.8015, 0.3733], ["O", 0.1753, 0.7242, 0.0415], ["O", 0.6907, 0.6069, 0.5616], ["O", 0.5027, 0.8149, 0.0327], ["O", 0.7213, 0.8371, 0.6448], ["O", 0.7028, 0.8742, 0.89], ["O", 0.7025, 0.2015, 0.7632], ["O", 0.8857, 0.4654, 0.381], ["O", 0.346, 0.3701, 0.5293], ["O", 0.6277, 0.1454, 0.0779], ["O", 0.6445, 0.6275, 0.2395], ["O", 0.6426, 0.6262, 0.8717], ["O", 0.5781, 0.1715, 0.3432], ["O", 0.8695, 0.0446, 0.652], ["O", 0.0184, 0.9262, 0.4379], ["O", 0.842, 0.0542, 0.905], ["O", 0.4086, 0.34, 0.2791], ["Y", 0.8392, 0.8715, 0.4883], ["Y", 0.2324, 0.1741, 0.9621], ["O", 0.3951, 0.6284, 0.4424], ["O", 0.1201, 0.4585, 0.3894], ["O", 0.6964, 0.9549, 0.366], ["O", 0.6451, 0.4063, 0.9239], ["Y", 0.6499, 0.4632, 0.7232], ["O", 0.9261, 0.3036, 0.939], ["Y", 0.8133, 0.7082, 0.766], ["Y", 0.0861, 0.047, 0.2848], ["Zr", 0.1078, 0.8275, 0.5625], ["Y", 0.1238, 0.7498, 0.8457], ["O", 0.5212, 0.5211, 0.0846], ["O", 0.116, 0.3916, 0.613], ["O", 0.8529, 0.181, 0.4078], ["O", 0.5104, 0.83, 0.4353], ["Y", 0.2399, 0.5398, 0.5454], ["O", 0.3054, 0.827, 0.8784], ["O", 0.8417, 0.7064, 0.3682], ["Zr", 0.4592, 0.4097, 0.9426], ["Zr", 0.6972, 0.5634, 0.043], ["O", 0.9194, 0.9943, 0.1706]]}, "run_times": ["r²SCAN and HSE06 on the channel in our DFT code, 2 runs (3 to 12 atoms): 24 to 45 s each on 16 vCPUs (AMD EPYC, Intel Xeon).", "melt, quench and vibrations of the glass with PET-MAD, 6 runs (99 atoms): 1,968 to 2,516 s each on 4 vCPUs (AMD EPYC).", "r²SCAN relaxation of the glass in our DFT code, 6 runs (99 atoms): 97 to 996 s each on 16 vCPUs (AMD EPYC, Intel Xeon).", "levels of the glass in our DFT code, once with HSE06 and twice with dielectric-dependent PBE0, 6 runs (99 atoms): 216 to 471 s each on 16 vCPUs (AMD EPYC, Intel Xeon).", "melt and quench of the film with PET-MAD, 16 runs (133 atoms): 1,495 to 4,224 s each on 4 vCPUs (AMD EPYC).", "relaxation of the sheet on the film with PET-MAD and D3, 16 runs (169 atoms): 485 to 996 s each on 4 vCPUs (AMD EPYC).", "r²SCAN+rVV10 relaxation of the stack in our DFT code, 16 runs (169 atoms): 69 to 184 s each on 16 vCPUs (AMD EPYC, Intel Xeon)."]}